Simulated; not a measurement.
{"formula": "V6CoPt", "space_group": "Pm-3", "property": "plasma frequency and Fermi velocity", "method": {"name": "r²SCAN", "program": "The DFT code and BoltzTraP2 26.3.1", "known_error": "In our tests on 28 metals, its plasma frequencies missed the measured ones by 13% in the median and were mostly too high, most of all in the magnets Fe and FeSn, at 1.7 and 2.6 times the measured."}, "notes": ["BoltzTraP2 interpolated the bands from 791 irreducible k-points. The sums over the Fermi surface are at 300 K, without spin–orbit coupling. The plasma frequency is Drude's, unscreened. All electrons are taken to have one mean free path λ, which isn't calculated. Correlations that make electrons heavier are left out.", "These are the figures of the magnetic order that is given, and can change much with that order.", "The remaining notes are on the crystal's structure and ground state.", "r²SCAN puts the magnetic metals Cr, Fe and Co too low in energy beside many of their compounds, so one that has been made can seem unstable, most of all where that element is among its competing phases.", "r²SCAN can give a metal moments that are too large, or that the real one lacks, and can choose the wrong order."], "caution": "The crystal's structure or ground state is in some doubt; see the notes after the results.", "structure": {"cell": {"a": 4.71}, "sites": [["V", "6f", 0.244, 0, 0.5], ["Co", "1a", 0, 0, 0], ["Pt", "1b", 0.5, 0.5, 0.5]], "relaxed_in": "r²SCAN", "starting_structure": "a calculated one from the Open Quantum Materials Database"}, "values": {"plasma_frequency_eV": 3.21, "rms_fermi_velocity_1e5_m_per_s": 2.5, "resistivity_times_mean_free_path_1e-16_ohm_m2": 13.9, "spin_polarisation_of_current_percent": -32}, "ground_state": {"method": "r²SCAN", "program": "dft", "energy_above_hull_meV_per_atom": 20, "magnetic_order": "ferromagnetic", "kind_of_order_is_decided_in_this_method": false}, "notes_on_the_results": {"notes": ["The mean plasma frequency is 1.87 eV for the majority spin and 2.60 eV for the minority spin, which add in squares. In these sums the two spins have 0.56 and 0.26 states per eV and atom, with root-mean-square velocities of 1.77 and 3.59 × 10⁵ m/s. With one relaxation time, the current's spin polarisation is 32%, in favour of the minority spin.", "The remaining notes are on the crystal's structure and ground state.", "The magnetic order is undecided, since the lowest states are too close to rank with confidence."]}, "run_times": {"this_property": ["r²SCAN single point with band energies (8 atoms, 864 k-points, bands at 48 k-points, spin-polarised): 26 s on 4 vCPUs (AMD EPYC).", "r²SCAN single point with band energies, 7 runs (8 atoms, 864 k-points, spin-polarised): from 18 s (bands at 320 k-points) to 28 s (bands at 395 k-points) on 16 vCPUs (AMD EPYC), summing to 2.5 min.", "BoltzTraP2, band interpolation and Boltzmann transport, 4 runs (8 atoms, 16 bands): from 7 s (121 irreducible k-points) to 17 s (791 irreducible k-points) on 4 vCPUs (AMD EPYC), summing to 44 s.", "Together these used 45 vCPU-minutes."]}}